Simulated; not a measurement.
{"formula": "WNi3Rh", "space_group": "P2_1/m", "property": "relaxed structure and formation energy", "method": {"name": "r²SCAN", "program": "dft", "known_error": "On alloys and other crystals with few anions or none in our tests, it missed measured formation enthalpies by 0.05 eV per atom and volumes by 1.5% on average. Its competing phases and elements may have used any of our builds. Put on one zero, their energies agreed within 0.13 meV per atom in nine of ten, but about one magnetic run in fifty ended in another state."}, "notes": ["A learned potential took the relaxation's first steps, and DFT finished it. No distortion of lower symmetry was looked for, except any that an order of spins or orbitals brings, so the crystal may be unstable against one.", "The values with spin–orbit coupling rest on a further run, with no atom moved. All the others leave it out.", "The hull is built from a list of measured and predicted phases of these elements, in the same method. Most of those were relaxed by a learned potential and then loosely by DFT, which in a few left the potential's cell as it was.", "In our tests the cohesive energies of 22 transition metals missed by 0.4 eV per atom on average, and a compound carries its elements' errors in proportion.", "The states at the Fermi level are averaged over about 0.1 eV.", "A label such as Ni1 counts that element's sites, in the structure's order.", "The formation energy is relative to bcc W, ferromagnetic fcc Ni and fcc Rh.", "Our list of phases has no other structure of this formula, so none was compared."], "structure": {"cell": {"a": 4.516, "b": 4.17, "c": 6.77, "beta": 108.61}, "sites": [["W", "2e", 0.0601, 0.25, 0.3042], ["Ni", "2e", 0.2619, 0.25, 0.6915], ["Ni", "2e", 0.6673, 0.25, 0.5095], ["Ni", "2e", 0.8736, 0.25, 0.8975], ["Rh", "2e", 0.4634, 0.25, 0.1083]], "relaxed_in": "r²SCAN", "before_relaxation": {"source": "a calculated one from the Alexandria database", "space_group": "P2_1/m", "cell": {"a": 4.571, "b": 4.212, "c": 6.859, "beta": 108.74}, "sites": [["W", "2e", 0.0607, 0.25, 0.3031], ["Ni", "2e", 0.261, 0.25, 0.6902], ["Ni", "2e", 0.6678, 0.25, 0.5093], ["Ni", "2e", 0.8744, 0.25, 0.8972], ["Rh", "2e", 0.4638, 0.25, 0.1084]]}}, "values": {"formation_energy_eV_per_atom": -0.072, "energy_above_hull_meV_per_atom": 50, "cohesive_energy_eV_per_atom": 5.55, "band_gap_eV": 0.0, "states_at_fermi_level_per_eV_per_atom": 0.8, "unenhanced_sommerfeld_coefficient_mJ_per_K2_per_mol_of_atoms": 1.89, "density_g_per_cm3": 12.72, "volume_Å3_per_atom": 12.08, "magnetic_order": "none", "formation_energy_with_spin_orbit_eV_per_atom": -0.067, "band_gap_with_spin_orbit_eV": 0.0, "states_at_fermi_level_with_spin_orbit_per_eV_per_atom": 0.8, "dimensions_of_bonding": 3, "is_polar": false, "nearest_neighbours_Å": {"Ni–Ni": 2.49, "W–Ni": 2.49, "W–Rh": 2.57}, "neighbours": {"W": "10 Ni at 2.49 to 2.65 Å and 2 Rh at 2.57 and 2.60 Å [anticuboctahedron]", "Ni1": "3 W (1 at 2.49 and 2 at 2.55 Å), 6 Ni (1 at 2.51, 4 at 2.57 and 1 at 2.67 Å) and 3 Rh (2 at 2.58 and 1 at 2.67 Å) [anticuboctahedron]", "Ni2": "7 Ni at 2.49 to 2.57 Å, 4 W (2 at 2.54, 1 at 2.58 and 1 at 2.65 Å) and 1 Rh at 2.57 Å [anticuboctahedron]", "Ni3": "5 Ni at 2.49 to 2.67 Å, 3 W (2 at 2.56 and 1 at 2.61 Å) and 4 Rh (2 at 2.57, 1 at 2.59 and 1 at 2.68 Å) [anticuboctahedron]", "Rh": "2 W at 2.57 and 2.60 Å, 8 Ni at 2.57 to 2.68 Å and 2 Rh at 2.63 Å [anticuboctahedron]"}, "shortest_distances_of_other_pairs_Å": {"W–W": 3.55}, "lowest_mixture_of_other_formulas": [{"formula": "WNi4", "space_group": "I4/m", "share_of_atoms": 0.5, "formation_energy_eV_per_atom": -0.061, "structure_is_from": "the Materials Project"}, {"formula": "WNiRh2", "space_group": "Pmmn", "share_of_atoms": 0.4, "formation_energy_eV_per_atom": -0.228, "structure_is_from": "Alexandria"}, {"formula": "Ni", "share_of_atoms": 0.1}], "energy_above_that_mixture_meV_per_atom": 50}, "notes_on_the_results": {"notes": ["No lower state came from starting with parallel or opposed spins."]}, "run_times": {"relaxation_and_ground_state": ["The learned potential PET-OMat, first guess at the structure, which DFT may not use (10 atoms): 9 s on 4 vCPUs (AMD EPYC).", "r²SCAN single point, 5 runs (10 atoms): from 18 s (280 k-points, light settings) to 28 s (72 k-points, spin-polarised) on 4 vCPUs (Intel Xeon), summing to 1.9 min.", "r²SCAN single point, 18 runs: from 7 s (10 atoms, 270 k-points, spin-polarised, light settings) to 56 s (20 atoms, 140 k-points, spin-polarised, light settings) on 16 vCPUs, summing to 5.7 min.", "r²SCAN relaxation (10 atoms, 324 k-points, 6 steps): 15 s on 16 vCPUs (AMD EPYC).", "r²SCAN single point with band energies (10 atoms, 378 k-points, bands at 492 k-points): 15 s on 16 vCPUs (AMD EPYC).", "r²SCAN single point with density of states (10 atoms, 180 k-points, 1,440-point k-mesh for the density of states): 24 s on 16 vCPUs (Intel Xeon).", "r²SCAN+SOC single point with density of states (10 atoms, 180 k-points, 1,440-point k-mesh for the density of states): 1.8 min on 16 vCPUs (Intel Xeon).", "Together these used 2.4 vCPU-hours."]}}